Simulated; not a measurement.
{"formula": "CaTa4O11", "space_group": "P6_322", "property": "the gap and the moments in a hybrid functional", "method": {"name": "a hybrid functional, starting from the crystal as relaxed in r²SCAN", "program": "dft", "settings": {"hybrid": "PBE0"}, "run_in": "PBE0", "as_run": ["The DFT code calculated the crystal as relaxed in r²SCAN, with no atom moved, in PBE0, which has 25% exact exchange at every range, with the rest of exchange and correlation from PBE."], "in_general": "Bands and any moments are made self-consistent in the hybrid from the ground state's magnetic order, with atoms held and without spin–orbit coupling. The less a crystal screens, the more exact exchange it needs. In our tests against 125 nonmagnetic solids' measured gaps, HSE06 was mostly nearer where PBE0 gave under 5 eV, which averaged 0.5 too wide. PBE0 was nearer above. Beyond 6.5 eV both fell short. The DFT code gives the levels and the moments, and our own scripts find the band edges among them."}, "notes": ["The DFT code calculated the crystal as relaxed in r²SCAN, with no atom moved, in PBE0, which has 25% exact exchange at every range, with the rest of exchange and correlation from PBE."], "values": {"band_gap_by_PBE0_in_eV": 5.9}, "structure": {"cell": {"a": 6.222, "c": 12.287}, "sites": [["Ca", "2c", "1/3", "2/3", 0.25], ["Ta", "2d", "1/3", "2/3", 0.75], ["Ta", "6g", 0.6414, 0, 0], ["O", "4f", "1/3", "2/3", 0.034], ["O", "6g", 0.2457, 0, 0], ["O", "12i", 0.0545, 0.4343, 0.6557]], "relaxed_in": "r²SCAN", "starting_structure": "a measured one from the Crystallography Open Database"}, "notes_on_the_results": {"notes": ["Band gap (PBE0): 5.90 eV, indirect, from A to a point near k = (0.32, 0.32, 0.2). The least direct gap is 5.97 eV, at a point near k = (0, 0, 0.25). r²SCAN's own gap is 4.09 eV, and its least direct gap is 4.15 eV. Here k is in the reciprocal axes of the conventional cell."]}, "run_times": {"this_calculation": ["PBE0 single point with band energies (32 atoms, 18 k-points, bands at 4 k-points): 68 s on 16 vCPUs (AMD EPYC)."]}}